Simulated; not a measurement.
{"formula": "Ta4BTe8", "space_group": "Pbam", "property": "relaxed structure and formation energy", "method": {"name": "r²SCAN+rVV10", "program": "dft", "known_error": "On compounds with a large volume per atom in our tests, it missed measured formation enthalpies by 0.06 eV per atom and volumes by 1.7% on average. Its competing phases and elements may have used any of our builds. Put on one zero, their energies agreed within 0.13 meV per atom in nine of ten, but about one magnetic run in fifty ended in another state."}, "notes": ["The values with spin–orbit coupling rest on a further run, with no atom moved. All the others leave it out.", "The hull is built from a list of measured and predicted phases of these elements, in the same method. Most of those were relaxed by a learned potential and then loosely by DFT, which in a few left the potential's cell as it was.", "In our tests the cohesive energies of 22 transition metals missed by 0.4 eV per atom on average, and a compound carries its elements' errors in proportion.", "The states at the Fermi level are averaged over about 0.1 eV.", "A label such as Ta1 counts that element's sites, in the structure's order.", "The formation energy is relative to bcc Ta, α-rhombohedral B and trigonal Te.", "Our list of phases has no other structure of this formula, so none was compared."], "values": {"formation_energy_eV_per_atom": -0.473, "energy_above_hull_meV_per_atom": 0, "cohesive_energy_eV_per_atom": 5.07, "band_gap_eV": 0.0, "states_at_fermi_level_per_eV_per_atom": 0.25, "unenhanced_sommerfeld_coefficient_mJ_per_K2_per_mol_of_atoms": 0.58, "density_g_per_cm3": 8.53, "volume_Å3_per_atom": 26.29, "magnetic_order": "none", "formation_energy_with_spin_orbit_eV_per_atom": -0.473, "band_gap_with_spin_orbit_eV": 0.0, "states_at_fermi_level_with_spin_orbit_per_eV_per_atom": 0.26, "dimensions_of_bonding": 3, "is_polar": false, "nearest_neighbours_Å": {"Ta–B": 2.21, "Ta–Te": 2.74, "Te–Te": 2.79}, "neighbours": {"Ta1": "1 B at 2.21 Å, 5 Te (2 at 2.77, 2 at 2.80 and 1 at 2.95 Å) and 6 Ta (2 at 3.20, 2 at 3.22 and 2 at 3.60 Å) [TaBTe₅ octahedron, angles 78 to 102°]", "Ta2": "2 B at 2.32 Å (102° apart), 4 Te (1 at 2.74, 1 at 2.83 and 2 at 2.88 Å) and 5 Ta (1 at 2.94, 2 at 3.20 and 2 at 3.22 Å) [TaB₂Te₄ octahedron, angles 76 to 102°]", "B": "6 Ta (2 at 2.21 and 4 at 2.32 Å)", "Te1": "1 Te at 2.79 Å and 1 Ta at 2.95 Å (Te–Te–Ta 104°)", "Te2": "1 Te at 2.79 Å and 2 Ta at 2.88 Å", "Te3": "3 Ta (1 at 2.74 and 2 at 2.77 Å)", "Te4": "3 Ta (2 at 2.80 and 1 at 2.83 Å)"}, "lowest_mixture_of_other_formulas": [{"formula": "TaTe2", "space_group": "C2/m", "share_of_atoms": 0.462, "formation_energy_eV_per_atom": -0.428, "structure_is_from": "the Materials Project"}, {"formula": "TaTe4", "space_group": "P4/ncc", "share_of_atoms": 0.385, "formation_energy_eV_per_atom": -0.297, "structure_is_from": "the Materials Project"}, {"formula": "TaB", "space_group": "Cmcm", "share_of_atoms": 0.154, "formation_energy_eV_per_atom": -0.901, "structure_is_from": "the Materials Project"}], "energy_above_that_mixture_meV_per_atom": -23}, "measured": ["Measured at an unlisted temperature: a = 11.016 Å, b = 16.755 Å and c = 3.564 Å (Kleinke et al., Angewandte Chemie International Edition, 1999; COD 1511331). The relaxed volume is 3.9% larger. In the measured cell, the relaxed fractional coordinates put every atom within 0.09 Å of its measured place.", "Measured: volume 25.30 Å³/atom (diffraction)."], "structure": {"cell": {"a": 11.26, "b": 16.856, "c": 3.601}, "sites": [["Ta", "4g", 0.1614, 0.0746, 0], ["Ta", "4h", 0.0752, 0.9289, 0.5], ["B", "2a", 0, 0, 0], ["Te", "4g", 0.1209, 0.6721, 0], ["Te", "4g", 0.2053, 0.8278, 0], ["Te", "4h", 0.0908, 0.1902, 0.5], ["Te", "4h", 0.1926, 0.4934, 0.5]], "relaxed_in": "r²SCAN+rVV10", "before_relaxation": {"source": "a measured one from the Crystallography Open Database", "space_group": "Pbam", "cell": {"a": 11.016, "b": 16.755, "c": 3.564}, "sites": [["Ta", "4g", 0.1642, 0.0741, 0], ["Ta", "4h", 0.0777, 0.9285, 0.5], ["B", "2a", 0, 0, 0], ["Te", "4g", 0.1134, 0.6717, 0], ["Te", "4g", 0.2055, 0.8259, 0], ["Te", "4h", 0.0924, 0.1901, 0.5], ["Te", "4h", 0.1877, 0.4919, 0.5]]}}, "notes_on_the_results": {"notes": ["DFT reaches this structure both by itself and after a learned potential has taken the relaxation's first steps. No distortion of lower symmetry was looked for, except any that an order of spins or orbitals brings, so the crystal may be unstable against one.", "Through its 5 Te, Ta1 shares edges with 2 Ta, and corners with 4 Ta (Ta–Te–Ta 69 to 71°). Through its 4 Te, Ta2 shares corners with 6 Ta (Ta–Te–Ta 69 to 77°). That count leaves out B.", "No lower state came from starting with parallel spins."]}, "run_times": {"relaxation_and_ground_state": ["The learned potential PET-MAD, first guess at the structure, which DFT may not use (26 atoms): 15 s on 4 vCPUs (AMD EPYC).", "r²SCAN+rVV10 single point, 6 runs (26 atoms): from 13 s (60 k-points, light settings) to 31 s (168 k-points) on 16 vCPUs (AMD EPYC), summing to 2.2 min.", "r²SCAN+rVV10 relaxation, 3 runs (26 atoms): from 26 s (24 k-points, 6 steps) to 58 s (168 k-points, 5 steps) on 16 vCPUs (AMD EPYC), summing to 2.3 min.", "r²SCAN+rVV10 single point with band energies (26 atoms, 72 k-points, bands at 97 k-points): 66 s on 16 vCPUs (AMD EPYC).", "r²SCAN+rVV10 single point with density of states (26 atoms, 32 k-points, 256-point k-mesh for the density of states): 28 s on 16 vCPUs (AMD EPYC).", "r²SCAN+rVV10+SOC single point with density of states (26 atoms, 32 k-points, 256-point k-mesh for the density of states): 2.1 min on 16 vCPUs (AMD EPYC).", "Together these used 2.2 vCPU-hours."]}}